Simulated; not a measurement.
{"material": "Hf0.5Zr0.5O2 with La on 12.5% of the cation sites and Mo on 6.25% of the cation sites, stress-free", "series": ["Hf0.5Zr0.5O2 with 4 X on cation sites and 2 Mo on cation sites, in a cell of 32 formula units, stress-free: the element X changes", "Hf0.5Zr0.5O2 with 2n La on cation sites and n Mo on cation sites, in a cell of 32 formula units, stress-free: the number n changes", "Fluorite oxides with 4 La on cation sites and 2 Mo on cation sites, in a cell of 32 formula units, stress-free: the host changes"], "method": "Plane-wave PAW DFT in our DFT code, with static nuclei, in a neutral periodic cell of 32 formula units, Hf13Zr13La4Mo2O64. Structures were searched with the learned potential PET-MAD, which also proposed the steps, and relaxed on r²SCAN+rVV10's forces at the k-point (¼, ¼, ¼). Values in r²SCAN, PBEsol and LDA are each relaxed again in that functional, on its own lattice, and HSE06's are single points on the r²SCAN+rVV10 structures. Energies, gaps and charges are taken on four k-points that include Γ, after a search for lower electronic states, which also tries spin in the main method, and in the others if the gap is narrow. A gap is between the last filled and the first empty level there, a defect's included. The smooth cutoff is centred at 570 eV, or 510 eV in HSE06. The cell's edges are free and its angles held, but for the monoclinic phase's own. The polar phase's long axis is a, its polar and spacer layers alternate along b, and its polar axis is c. Space groups are those of the pure oxides. Each phase was tested for a plateau by relaxing its atoms further, towards 0.001 eV/Å, and then its cell if they moved, and any fall of over 0.5 meV per formula unit was kept. The cations are in one fixed quasi-random arrangement. Coordinations are Hoppe's effective ones, with their weighted bond lengths. The search for the tetragonal phase leans against forms in which Hf and Zr lose their eighth bond, and of two searches for a sevenfold phase, one that keeps it whole is preferred to one that half collapses. Two cells' levels are lined up by the mean electrostatic potential at their O atoms. There is no vibrational, surface or interface energy.", "known_errors": ["The checks against measurements give mean differences, for r²SCAN+rVV10 unless another method is named. Our marks were set beforehand. A value's is in brackets, and changes between compositions or stresses have to be within 50% of their size, with 80% going the right way.", "The polar phase's lattice constants, against measured ones of HfO2 with Ce, Y or Zr and of ZrO2: 0.6% off on 16 values (mark 1%). This met our marks.", "The HSE06 gap, against a film of Hf0.5Zr0.5O2: 6% too high on 1 value (mark 10%). This met our marks.", "The tetragonal phase's energy over the monoclinic's at 0 K, against the heats of that change in hot HfO2 and ZrO2: 28% too high on 2 values (mark 30%); the change is 98% off. This missed our marks.", "Whether the dopants with which one lab found a high remanent polarisation (Y, La, Sr, Ba, Nd, Sm and Er) favour polar over monoclinic HfO2, at 6.25%, more than those with a low one (Al, Ga, In, Mg, Co and Ni): 42 of 42 pairs go the right way. This met our marks. The order within either group wasn't tested.", "Which way HfO2's phases move with more Y, Sr, Ba, Mg or Ce, against experiment: 5 of 6 go the right way. This met our marks. The wrong one is Mg's.", "Other dopants weren't checked, nor the effects of vacancies or strain.", "VASP's r²SCAN+rVV10 differs by 6% on 23 energies (of 36 meV per formula unit on average).", "In undoped crystals, on 33 energies (of 47 meV per formula unit on average), the differences from the RPA are 6% for r²SCAN+rVV10, 33% for r²SCAN, 13% for PBEsol, 35% for LDA and 50% for HSE06.", "A doped cell's stress-free phases are searched twice, the second time harder. So a lower form may remain.", "Another quasi-random arrangement of the dopants changed 84 energies between phases by 24% on average, and 28 meV per formula unit at most."], "doubts": ["Some of these results are doubtful; see the notes after them."], "energy_over_the_polar_phase_meV_per_formula_unit": {"monoclinic (P2₁/c)": {"r²SCAN+rVV10": -17.3, "r²SCAN": -33.9, "PBEsol": -26.3, "LDA": -10.6, "HSE06": -46.3, "methods_agree_on_the_sign": "yes"}, "antipolar orthorhombic (Pbca)": {"r²SCAN+rVV10": 4.4, "r²SCAN": 11.1, "PBEsol": 6.2, "LDA": 2.1, "HSE06": 14.7, "methods_agree_on_the_sign": "yes"}, "tetragonal (P4₂/nmc)": {"r²SCAN+rVV10": -22.0, "r²SCAN": -22.7, "PBEsol": -23.0, "LDA": -29.3, "HSE06": -28.6, "methods_agree_on_the_sign": "yes"}}, "lowest_of_these": {"r²SCAN+rVV10": "tetragonal", "r²SCAN": "monoclinic", "PBEsol": "monoclinic", "LDA": "tetragonal", "HSE06": "monoclinic", "note": "In r²SCAN+rVV10 a cell that isn't counted as its phase lies lower still: the Pbcn start's end."}, "r²SCAN+rVV10_over_the_polar_phase_in_two_other_quasi_random_arrangements_searched_once_meV_per_formula_unit": [{"monoclinic": -11.4, "antipolar": 19.1, "tetragonal": 2.3}, {"monoclinic": 13.5, "antipolar": 4.3, "tetragonal": -25.7}], "changes": {"from": "Hf0.5Zr0.5O2, stress-free", "the monoclinic (P2₁/c) phase's energy over the polar phase's, in meV per formula unit": {"r²SCAN+rVV10": 21.6, "r²SCAN": 21.8, "PBEsol": 30.1, "LDA": 33.6, "HSE06": 19.3, "methods_agree_on_the_sign": "yes"}, "the antipolar orthorhombic (Pbca) phase's energy over the polar phase's, in meV per formula unit": {"r²SCAN+rVV10": 21.2, "r²SCAN": 24.1, "PBEsol": 20.2, "LDA": 18.0, "HSE06": 25.2, "methods_agree_on_the_sign": "yes"}, "the tetragonal (P4₂/nmc) phase's energy over the polar phase's, in meV per formula unit": {"r²SCAN+rVV10": -75.9, "r²SCAN": -79.1, "PBEsol": -73.5, "LDA": -68.5, "HSE06": -82.8, "methods_agree_on_the_sign": "yes"}, "the polar phase's gap, in eV": {"r²SCAN+rVV10": -2.38, "r²SCAN": -2.34, "PBEsol": -2.11, "LDA": -2.16, "HSE06": -2.54, "methods_agree_on_the_sign": "yes"}, "the polar phase's last filled and first empty levels, in eV": {"HSE06": [0.11, -2.43]}}, "phases": {"polar orthorhombic (Pca2₁)": {"search": "PET-MAD relaxed 51 starts, of which 51 kept this phase, and r²SCAN+rVV10 refined 3.", "r²SCAN+rVV10": {"a_b_c_A": [5.339, 5.125, 5.143], "volume_per_cation_site_A3": 35.18, "by_element": {"La": {"coordination": 6.8, "bond_A": 2.386, "bader_charge_e": 2.15}, "Hf": {"coordination": 6.5, "bond_A": 2.13, "bader_charge_e": 2.73}, "Zr": {"coordination": 6.4, "bond_A": 2.143, "bader_charge_e": 2.68}, "Mo": {"coordination": 4.8, "bond_A": 1.879, "bader_charge_e": 2.83}, "O": {"coordination": 3.0, "bond_A": 2.119, "bader_charge_e": -1.32}}, "mean_anion_shifts_from_fluorite_A": {"tetragonal_along_a": 0.36, "polar_along_c": 0.247, "antipolar_along_c": 0.246}, "rms_shift_from_the_pure_phase_A": 0.19}, "r²SCAN": {"a_b_c_A": [5.368, 5.136, 5.159]}, "PBEsol": {"a_b_c_A": [5.324, 5.117, 5.135]}, "LDA": {"a_b_c_A": [5.266, 5.076, 5.095]}, "gap_eV": {"r²SCAN+rVV10": 2.2, "r²SCAN": 2.24, "PBEsol": 1.92, "LDA": 1.89, "HSE06": 3.18}}, "monoclinic (P2₁/c)": {"search": "PET-MAD relaxed 51 starts, of which 51 kept this phase, and r²SCAN+rVV10 refined 2.", "r²SCAN+rVV10": {"a_b_c_A": [5.464, 5.205, 5.153], "angles_deg": [90.0, 90.0, 96.5], "volume_per_cation_site_A3": 36.4, "by_element": {"La": {"coordination": 6.8, "bond_A": 2.398, "bader_charge_e": 2.16}, "Hf": {"coordination": 6.1, "bond_A": 2.11, "bader_charge_e": 2.72}, "Zr": {"coordination": 6.1, "bond_A": 2.126, "bader_charge_e": 2.68}, "Mo": {"coordination": 5.3, "bond_A": 1.892, "bader_charge_e": 2.88}, "O": {"coordination": 2.9, "bond_A": 2.104, "bader_charge_e": -1.32}}}, "r²SCAN": {"a_b_c_A": [5.496, 5.222, 5.167], "angles_deg": [90.0, 90.0, 96.6]}, "PBEsol": {"a_b_c_A": [5.443, 5.2, 5.166], "angles_deg": [90.0, 90.0, 97.4]}, "LDA": {"a_b_c_A": [5.378, 5.158, 5.124], "angles_deg": [90.0, 90.0, 97.4]}, "gap_eV": {"r²SCAN+rVV10": 2.3, "r²SCAN": 2.32, "PBEsol": 2.07, "LDA": 1.98, "HSE06": 3.27}, "last_filled_and_first_empty_levels'_shifts_from_the_polar_phase_eV": {"HSE06": [-0.05, 0.03]}}, "antipolar orthorhombic (Pbca)": {"search": "PET-MAD relaxed 51 starts, of which 51 kept this phase, and r²SCAN+rVV10 refined 2.", "r²SCAN+rVV10": {"a_b_c_A": [5.301, 5.099, 5.14], "volume_per_cation_site_A3": 34.74, "by_element": {"La": {"coordination": 6.9, "bond_A": 2.385, "bader_charge_e": 2.15}, "Hf": {"coordination": 6.6, "bond_A": 2.138, "bader_charge_e": 2.73}, "Zr": {"coordination": 6.6, "bond_A": 2.149, "bader_charge_e": 2.68}, "Mo": {"coordination": 5.5, "bond_A": 1.927, "bader_charge_e": 2.83}, "O": {"coordination": 3.1, "bond_A": 2.13, "bader_charge_e": -1.32}}}, "r²SCAN": {"a_b_c_A": [5.312, 5.117, 5.157]}, "PBEsol": {"a_b_c_A": [5.29, 5.094, 5.132]}, "LDA": {"a_b_c_A": [5.247, 5.051, 5.088]}, "gap_eV": {"r²SCAN+rVV10": 2.06, "r²SCAN": 2.09, "PBEsol": 1.81, "LDA": 1.78, "HSE06": 3.04}, "last_filled_and_first_empty_levels'_shifts_from_the_polar_phase_eV": {"HSE06": [0.09, -0.05]}}, "tetragonal (P4₂/nmc)": {"search": "PET-MAD relaxed 51 starts, of which 51 kept this phase, and r²SCAN+rVV10 refined 3.", "r²SCAN+rVV10": {"a_b_c_A": [5.314, 5.152, 5.146], "volume_per_cation_site_A3": 35.22, "by_element": {"La": {"coordination": 7.6, "bond_A": 2.425, "bader_charge_e": 2.16}, "Hf": {"coordination": 6.3, "bond_A": 2.127, "bader_charge_e": 2.72}, "Zr": {"coordination": 6.5, "bond_A": 2.148, "bader_charge_e": 2.69}, "Mo": {"coordination": 4.5, "bond_A": 1.835, "bader_charge_e": 2.84}, "O": {"coordination": 3.0, "bond_A": 2.116, "bader_charge_e": -1.32}}, "rms_shift_from_the_pure_phase_A": 0.32, "share_of_Hf_and_Zr_with_eight_bonds_of_those_that_vacancies_allow": 0.35}, "r²SCAN": {"a_b_c_A": [5.343, 5.163, 5.16]}, "PBEsol": {"a_b_c_A": [5.298, 5.144, 5.138]}, "LDA": {"a_b_c_A": [5.183, 5.121, 5.08]}, "gap_eV": {"r²SCAN+rVV10": 2.65, "r²SCAN": 2.7, "PBEsol": 2.35, "LDA": 2.31, "HSE06": 3.67}, "last_filled_and_first_empty_levels'_shifts_from_the_polar_phase_eV": {"HSE06": [-0.04, 0.45]}}, "non-polar orthorhombic (Pbcn)": {"search": "PET-MAD relaxed 51 starts, of which 30 kept this phase, and r²SCAN+rVV10 refined 3.", "not_found": "In r²SCAN+rVV10 it relaxed to a structure nearer to the tetragonal phase. It ended 0.34 Å rms from the pure tetragonal phase, with 3 atoms over 0.7 Å from its sites, and 24% of the way to the polar phase. That end lies at -28.3 meV per formula unit from the polar phase."}}, "r²SCAN+rVV10_structure_of_the_polar_phase": {"cell_A": [[10.677, 0.0, 0.0], [0.0, 10.249, 0.0], [0.0, 0.0, 10.286]], "fractional_positions": {"La": "0.0114 0.9994 0.9947; 0.5015 0.4987 0.5108; 0.4932 0.7536 0.7540; 0.7413 0.5015 0.2523", "Hf": "0.0117 0.0103 0.5029; 0.9900 0.2463 0.7485; 0.0144 0.5178 0.4991; 0.9790 0.7465 0.2578; 0.2598 0.2388 0.4997; 0.2594 0.7453 0.4973; 0.4868 0.2394 0.7547; 0.5133 0.5075 0.9926; 0.4882 0.7434 0.2443; 0.7352 0.0179 0.7418; 0.7710 0.2403 0.9993; 0.7767 0.2490 0.5100; 0.7648 0.7344 0.9965", "Zr": "0.9860 0.2434 0.2516; 0.0142 0.5050 0.9983; 0.9813 0.7429 0.7463; 0.2277 0.0007 0.2572; 0.2360 0.0114 0.7447; 0.2616 0.2432 0.9897; 0.2313 0.5145 0.7458; 0.2716 0.7419 0.0036; 0.5274 0.0068 0.0015; 0.5054 0.0011 0.4984; 0.7414 0.0053 0.2510; 0.7395 0.5067 0.7542; 0.7592 0.7480 0.4998", "Mo": "0.2330 0.5101 0.2458; 0.4869 0.2289 0.2559", "O": "0.1488 0.1497 0.1336; 0.1100 0.1438 0.3808; 0.1361 0.1451 0.6216; 0.1280 0.1559 0.8657; 0.0697 0.4208 0.1880; 0.1893 0.4143 0.4101; 0.0766 0.4059 0.6637; 0.1802 0.4067 0.9234; 0.1533 0.6298 0.1311; 0.1108 0.6447 0.3719; 0.1275 0.6499 0.6212; 0.1111 0.6390 0.8755; 0.0790 0.8924 0.1851; 0.1719 0.9092 0.4293; 0.0623 0.9133 0.6770; 0.1959 0.8921 0.9058; 0.3995 0.1328 0.1328; 0.3571 0.0988 0.3759; 0.3855 0.1239 0.6201; 0.3695 0.1009 0.8775; 0.2996 0.3711 0.1719; 0.4182 0.3210 0.3890; 0.3281 0.3566 0.6552; 0.4258 0.3398 0.9253; 0.3885 0.5984 0.1311; 0.3422 0.6100 0.3593; 0.3568 0.6196 0.6266; 0.3632 0.5998 0.8840; 0.3202 0.8448 0.1825; 0.4290 0.8352 0.4242; 0.3166 0.8690 0.6476; 0.4351 0.8399 0.9605; 0.6455 0.1374 0.1212; 0.5961 0.1379 0.3576; 0.6398 0.1588 0.6179; 0.6158 0.1425 0.8709; 0.5444 0.3693 0.1734; 0.6719 0.3823 0.4311; 0.5739 0.4064 0.7129; 0.6806 0.4035 0.9508; 0.6210 0.6449 0.1188; 0.6132 0.6631 0.3758; 0.6518 0.6360 0.6265; 0.6270 0.6299 0.8821; 0.5709 0.9114 0.1807; 0.6779 0.9197 0.4301; 0.5697 0.9387 0.6705; 0.6772 0.9026 0.9155; 0.8835 0.1082 0.1381; 0.8596 0.1190 0.3798; 0.8910 0.1113 0.6270; 0.8580 0.1194 0.8649; 0.8438 0.3399 0.1534; 0.9312 0.3570 0.4192; 0.8299 0.3471 0.6750; 0.9380 0.3419 0.9180; 0.9005 0.6246 0.1188; 0.8718 0.6226 0.3867; 0.8891 0.6078 0.6278; 0.8657 0.5940 0.8792; 0.8176 0.8452 0.1677; 0.9215 0.8600 0.4155; 0.8146 0.8504 0.6692; 0.9147 0.8253 0.9103"}}, "notes_on_the_results": {"doubts": ["The cell that is listed as the monoclinic phase is strongly distorted, and lies 41% of the way to the tetragonal phase.", "The cell that is listed as tetragonal is so only on average. It has distorted with the cell's own period, and only 35% of the Hf and Zr that could have eight bonds keep them. An undistorted tetragonal phase would lie higher."]}, "run_times": ["one phase's search with PET-MAD, and its r²SCAN+rVV10 relaxations in our DFT code, 20 runs (96 atoms): 190 to 1,387 s each on 8 vCPUs (AMD EPYC, AMD EPYC 9755, Intel Xeon).", "tighter r²SCAN+rVV10 relaxations of the phases in our DFT code, 12 runs (96 atoms): 64 to 110 s each on 8 vCPUs (AMD EPYC 9755).", "r²SCAN+rVV10 single points in our DFT code, with a search for lower electronic states and Bader charges (96 atoms): 3,364 s on 8 vCPUs (AMD EPYC 9755).", "the phases, bands and saddle relaxed again in r²SCAN, in our DFT code, with steps from PET-MAD (96 atoms): 1,417 s on 8 vCPUs (AMD EPYC 9755).", "tighter r²SCAN relaxations of the phases in our DFT code (96 atoms): 297 s on 8 vCPUs (AMD EPYC 9755).", "r²SCAN single points in our DFT code, with a search for lower electronic states (96 atoms): 799 s on 8 vCPUs (AMD EPYC 9755).", "the phases, bands and saddle relaxed again in PBEsol, in our DFT code, with steps from PET-MAD (96 atoms): 1,315 s on 8 vCPUs (AMD EPYC 9755).", "tighter PBEsol relaxations of the phases in our DFT code (96 atoms): 264 s on 8 vCPUs (AMD EPYC 9755).", "PBEsol single points in our DFT code, with a search for lower electronic states (96 atoms): 166 s on 8 vCPUs (AMD EPYC 9755).", "the phases, bands and saddle relaxed again in LDA, in our DFT code, with steps from PET-MAD (96 atoms): 1,956 s on 8 vCPUs (AMD EPYC 9755).", "tighter LDA relaxations of the phases in our DFT code (96 atoms): 242 s on 8 vCPUs (AMD EPYC 9755).", "LDA single points in our DFT code, with a search for lower electronic states (96 atoms): 191 s on 8 vCPUs (AMD EPYC 9755).", "HSE06 single points in our DFT code, with a search for lower electronic states, 2 runs (96 atoms): 65 to 73 s each on one H100.", "r²SCAN+rVV10 single points in our DFT code, with a search for lower electronic states, 2 runs (96 atoms): 269 to 298 s each on 8 vCPUs (AMD EPYC 9755)."]}